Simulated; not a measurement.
{"formula": "NaTl4Cl5", "space_group": "C2/m", "property": "orbital make-up of the electronic states", "method": {"name": "r²SCAN+rVV10, with Löwdin's projections of the states", "program": "our DFT code", "known_error": "In our tests on 61 crystals, our DFT code and VASP agreed within 0.05 eV on a centre and 1 point on a share nine times in ten, but another choice of orbitals often changes a share by 10 to 60% of itself, and typically moves a centre by 0.1 eV, or by 0.3 for an early metal's d and 0.7 for a metal's p."}, "notes": ["Our DFT code projects the states on free atoms' orbitals, made orthogonal by Löwdin's method, and our own script averages over energy, so counts and shares are approximate.", "A shell's centre is the mean energy of the middle 80% of its filled states, over all its element's atoms, and its marks are the means around their 10% and 90% points. Its count includes its share of the bonds, so a formally empty shell has one too.", "Energies are from the valence-band top, and states are counted down to −17 eV. A shell may have gaps between its marks, so its centre is a mean and needn't be a level. Weight in a distant band can pull a mark far out, and the centre too.", "The shares of the highest filled and the lowest empty state are means over any states that are degenerate with them. Those within 0.3 eV can differ, since a flatter band nearby can outweigh that state.", "The rest of the states lies in shells that aren't named, such as most elements' outer s, or in no orbital, as between the atoms. Most metals' empty p shells aren't projected on, so their neighbours' counts and shares take in part of that weight.", "These states are calculated without spin–orbit coupling, which would split Tl 6p.", "The remaining notes are on the crystal's structure and ground state.", "Without spin–orbit coupling, the gap in r²SCAN+rVV10 of a halide of Tl or Pb is typically about 10% too narrow.", "With spin–orbit coupling a gap in r²SCAN+rVV10 is usually too narrow, so it needn't be nearer the real one than the gap without."], "structure": {"cell": {"a": 14.832, "b": 4.268, "c": 10.869, "beta": 120.7}, "sites": [["Na", "2a", 0, 0, 0], ["Tl", "4i", 0.1982, 0, 0.8155], ["Tl", "4i", 0.3902, 0, 0.5981], ["Cl", "2c", 0, 0, 0.5], ["Cl", "4i", 0.1871, 0, 0.2623], ["Cl", "4i", 0.4242, 0, 0.0976]], "relaxed_in": "r²SCAN+rVV10", "starting_structure": "a calculated one, made by putting other elements into a structure from the Materials Project or the Crystallography Open Database and relaxing it with the learned potential PET-OMat"}, "values": {"filled_shells": {"Tl 6s": {"electrons_per_atom": 1.9, "centre_eV": -3.35, "lower_mark_eV": -4.9, "upper_mark_eV": -0.4}, "Tl 6p": {"electrons_per_atom": 0.8, "centre_eV": null, "lower_mark_eV": null, "upper_mark_eV": -1.5}, "Cl 3p": {"electrons_per_atom": 5.5, "centre_eV": -1.98, "lower_mark_eV": -3.6, "upper_mark_eV": -0.7}}, "shares_within_0.3_eV_of_the_valence_band_top_percent": {"Cl 3p": 61, "Tl 6s": 35, "Tl 6p": 3, "the rest": 1}, "shares_within_0.3_eV_of_the_conduction_band_bottom_percent": {"Tl 6p": 81, "Cl 3p": 5, "Tl 6s": 1, "the rest": 13}, "shares_of_the_highest_filled_state_percent": {"Cl 3p": 59, "Tl 6s": 37, "Tl 6p": 3, "the rest": 2}, "shares_of_the_lowest_empty_state_percent": {"Tl 6p": 83, "Cl 3p": 4, "the rest": 13}}, "ground_state": {"method": "r²SCAN+rVV10", "program": "our DFT code", "energy_above_hull_meV_per_atom": 38, "magnetic_order": "none"}, "notes_on_the_results": {"notes": ["Part of Tl 6p lies far down, among the s bands, which pull its lower mark down to −14.3 eV, and can pull its centre too, which comes out at −4.56 eV, so neither is given as a value."]}, "run_times": {"this_property": ["Our DFT code, r²SCAN+rVV10 single point with density of states (10 atoms, 7×7×7 k-mesh, 14×14×14 k-mesh for the density of states): 84 s on 16 vCPUs (Intel Xeon)."]}}